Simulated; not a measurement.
{"formula": "Au4InGeSb2", "space_group": "Fmmm", "property": "orbital make-up of the electronic states", "method": {"name": "r²SCAN, with Löwdin's projections of the states", "program": "our DFT code", "known_error": "In our tests on 61 crystals, our DFT code and VASP agreed within 0.05 eV on a centre and 1 point on a share nine times in ten, but another choice of orbitals often changes a share by 10 to 60% of itself, and typically moves a centre by 0.1 eV, or by 0.3 for an early metal's d and 0.7 for a metal's p."}, "notes": ["Our DFT code projects the states on free atoms' orbitals, made orthogonal by Löwdin's method, and our own script averages over energy, so counts and shares are approximate.", "A shell's centre is the mean energy of the middle 80% of its filled states, over all its element's atoms, and its marks are the means around their 10% and 90% points. Its count includes its share of the bonds, so a formally empty shell has one too.", "Energies are from the Fermi level, and states are counted down to −12 eV, or −17 for In 5s, In 5p, Ge 4s, Ge 4p, Sb 5s and Sb 5p. A shell may have gaps between its marks, so its centre is a mean and needn't be a level. Weight in a distant band can pull a mark far out, and the centre too.", "Densities of states are of both spins, and are converged to about 5%, except beside narrow peaks and in dips. Those at the Fermi level are averaged over about 0.1 eV, so beside a steep edge they take in its tail.", "The rest of the states lies in shells that aren't named, such as most elements' outer s, or in no orbital, as between the atoms. Most metals' empty p shells aren't projected on, so their neighbours' counts and shares take in part of that weight.", "These states are calculated without spin–orbit coupling, which would split Au 5d, In 5p and Sb 5p."], "structure": {"cell": {"a": 7.92, "b": 7.968, "c": 11.278}, "sites": [["Au", "8e", 0.25, 0.25, 0], ["Au", "8i", 0, 0, 0.2588], ["In", "4a", 0, 0, 0], ["Ge", "4b", 0, 0, 0.5], ["Sb", "8f", 0.25, 0.25, 0.25]], "relaxed_in": "r²SCAN", "starting_structure": "a calculated one from the Alexandria database"}, "values": {"filled_shells": {"Au 5d": {"electrons_per_atom": 9.6, "centre_eV": -4.83, "lower_mark_eV": -6.0, "upper_mark_eV": -3.6}, "In 5s": {"electrons_per_atom": 1.6, "centre_eV": -5.1, "lower_mark_eV": -7.5, "upper_mark_eV": -0.9}, "In 5p": {"electrons_per_atom": 1.9, "centre_eV": -3.73, "lower_mark_eV": null, "upper_mark_eV": -0.5}, "Ge 4s": {"electrons_per_atom": 1.8, "centre_eV": -8.0, "lower_mark_eV": -9.8, "upper_mark_eV": -2.1}, "Ge 4p": {"electrons_per_atom": 2.6, "centre_eV": -3.37, "lower_mark_eV": -6.3, "upper_mark_eV": -0.3}, "Sb 5s": {"electrons_per_atom": 1.8, "centre_eV": -9.32, "lower_mark_eV": -11.2, "upper_mark_eV": -2.5}, "Sb 5p": {"electrons_per_atom": 3.4, "centre_eV": -3.58, "lower_mark_eV": -6.6, "upper_mark_eV": -0.5}}, "states_at_the_fermi_level_per_eV_per_atom": 0.48, "mean_states_per_eV_per_atom_in_ranges_from_the_fermi_level": {"−1.5 to 0 eV": 0.41, "−0.3 to 0 eV": 0.47, "0 to 0.3 eV": 0.47, "0 to 1.5 eV": 0.4}, "shares_at_the_fermi_level_percent": {"Sb 5p": 34, "Ge 4p": 24, "Au 5d": 12, "In 5p": 11, "In 5s": 4, "Sb 5s": 2, "Ge 4s": 1, "the rest": 11}, "states_at_the_fermi_level_per_eV_per_atom_of_its_element": {"Au 5d": 0.12, "In 5s": 0.15, "In 5p": 0.42, "Ge 4s": 0.054, "Ge 4p": 0.93, "Sb 5s": 0.046, "Sb 5p": 0.65}}, "ground_state": {"method": "r²SCAN", "program": "our DFT code", "energy_above_hull_meV_per_atom": 91, "magnetic_order": "none"}, "notes_on_the_results": {"notes": ["Part of In 5p lies far down, among the s bands, which pull its lower mark down to −8.4 eV, so that isn't given as a value.", "Within 1.5 eV of the Fermi level the density of states, per eV and atom and averaged over about 0.1 eV, is highest (0.49) at −0.30 eV. Within 1.5 eV of the Fermi level it is lowest (0.34) at −1.15 eV.", "The remaining notes are on the crystal's structure and ground state.", "The crystal's structure is within 0.1 Å of space group I4/mmm."]}, "run_times": {"this_property": ["Our DFT code, r²SCAN single point with density of states (8 atoms, 7×7×7 k-mesh, 13×13×13 k-mesh for the density of states): 29 s on 16 vCPUs (AMD EPYC)."]}}